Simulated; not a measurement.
{"formula": "Ba2CaAl2As4", "space_group": "C2/m", "property": "lattice thermal conductivity", "of": {"temperature_K": 600}, "method": {"name": "the phonons' Boltzmann equation with three-phonon, four-phonon and isotope scattering, and wave-like tunnelling between branches, on forces from r²SCAN+rVV10", "program": "The DFT code, phono3py 4.13 and FourPhonon 1.3, with our own scripts for the force constants", "known_error": "In our test of r²SCAN near 300 K on 44 crystals that are bonded in three dimensions, it lay typically 13% above single crystals' measured values and 50% above polycrystals', and one in ten was off by a factor of 2."}, "notes": ["Ba and Ca are ordered here on sites with like surroundings, over which a real sample may mix them at random. The conductivity is the ordered model's. Scattering by disorder is left out, so the disordered alloy's may be several times lower, above all where it mixes unlike masses.", "The conductivity is a mean over directions, for the perfect lattice as it is at 0 K, whether or not that survives to this temperature.", "The force constants were fitted to the forces in 158 randomly displaced supercells, with Born charges found by perturbation theory with r²SCAN.", "The strongest bonds set the cubic forces' share, which says little of a loosely held atom.", "The carriers' medians are weighted by the heat that each mode carries, and that of the free path needn't be the product of the other two. These medians follow whichever modes still carry the heat, so more scattering can raise them.", "The carriers' speed along a direction is only its part that way, and the figures that name no direction are of the mean.", "Branches are counted from the lowest at each wavevector.", "The phonons' mesh has 1,350 wavevectors, and a listed mode's share of the heat is that of all its equivalent wavevectors together. The modes nearest Γ also stand for the longer waves that the mesh misses, so their shares, and those of the lowest frequencies, depend on the mesh.", "Tunnelling between branches is in the conductivity, and is left out of the shares of the heat and of the medians.", "An element's sites are numbered in the order in which the structure lists them.", "Wavevectors q are in the reciprocal axes of the conventional cell."], "caution": "The crystal's structure or ground state is in some doubt; see the notes after the results.", "values": {"conductivity_W_per_m_K": 1.4, "conductivity_by_axis_W_per_m_K": {"a": 1.1, "b": 2.1, "c": 0.99}, "principal_conductivities_W_per_m_K": [0.96, 1.1, 2.1], "isotopically_pure_conductivity_W_per_m_K": 1.4, "conductivity_in_100_nm_grains_W_per_m_K": 1.1, "conductivity_by_axis_within_one_100_nm_grain_W_per_m_K": {"a": 0.84, "b": 1.8, "c": 0.75}, "frequency_below_which_heat_is_carried_in_100_nm_grains_cm-1": {"50%": 55, "90%": 139}, "percent_of_heat_by_the_lowest_three_branches_in_100_nm_grains": 56, "lattice_thermal_diffusivity_mm2_per_s": 0.92, "isochoric_heat_capacity_MJ_per_m3_K": 1.53, "heat_carriers": {"median_free_path_nm": 11, "median_speed_km_per_s": 2.1, "median_lifetime_ps": 5.3, "percent_of_heat_capacity_that_carries_half_the_heat": 1.3}, "heat_carriers_along_the_best_direction": {"median_speed_km_per_s": 1.5, "median_lifetime_ps": 4.0, "percent_of_heat_capacity_that_carries_half_the_heat": 2.1}, "heat_carriers_along_the_worst_direction": {"median_speed_km_per_s": 1.5, "median_lifetime_ps": 7.5, "percent_of_heat_capacity_that_carries_half_the_heat": 0.4}, "frequency_below_which_heat_is_carried_cm-1": {"50%": 46, "90%": 130}, "percent_of_heat_by_frequency_cm-1": {"0 to 25": 20, "25 to 50": 34, "50 to 75": 17, "75 to 100": 11, "100 to 125": 7, "125 to 150": 4, "150 to 175": 1, "175 to 200": 0, "200 to 225": 1, "over 225": 5}, "percent_of_heat_by_branch": {"1": 16, "2": 25, "3": 24, "4": 5, "5": 3, "6": 2, "7 to 27": 24}, "modes_that_carry_the_most_heat": [{"branch": 3, "at": "q = (0, 1/15, 0)", "equivalent_wavevectors": 2, "frequency_cm-1": 25, "speed_km_per_s": 4.6, "lifetime_ps": 50, "percent_of_heat": 4.5}, {"branch": 3, "at": "q = (0, 0, 1/9)", "equivalent_wavevectors": 2, "frequency_cm-1": 23, "speed_km_per_s": 4.5, "lifetime_ps": 36, "percent_of_heat": 2.6}, {"branch": 2, "at": "q = (1/5, 0, −1/9)", "equivalent_wavevectors": 2, "frequency_cm-1": 14, "speed_km_per_s": 2.6, "lifetime_ps": 81, "percent_of_heat": 1.9}, {"branch": 3, "at": "q = (1/5, 1/15, 0)", "equivalent_wavevectors": 4, "frequency_cm-1": 31, "speed_km_per_s": 4.2, "lifetime_ps": 15, "percent_of_heat": 1.8}, {"branch": 3, "at": "q = (1/5, 0, 0)", "equivalent_wavevectors": 2, "frequency_cm-1": 19, "speed_km_per_s": 4.2, "lifetime_ps": 30, "percent_of_heat": 1.6}, {"branch": 2, "at": "q = (0, 1/15, 1/9)", "equivalent_wavevectors": 4, "frequency_cm-1": 20, "speed_km_per_s": 2.6, "lifetime_ps": 33, "percent_of_heat": 1.5}, {"branch": 2, "at": "q = (1/5, 1/15, 0)", "equivalent_wavevectors": 4, "frequency_cm-1": 19, "speed_km_per_s": 2.6, "lifetime_ps": 34, "percent_of_heat": 1.5}, {"branch": 3, "at": "q = (1/5, 1/15, −1/9)", "equivalent_wavevectors": 4, "frequency_cm-1": 32, "speed_km_per_s": 4.1, "lifetime_ps": 11, "percent_of_heat": 1.2}], "heat_capacity_weighted_anharmonic_linewidth_percent_of_frequency": 3.1, "cubic_forces_at_classical_thermal_displacements_percent_of_harmonic": 27, "four_phonon_percent_of_heat_carrying_phonons_scattering": 12, "tunnelling_percent_of_conductivity": 9}, "structure": {"cell": {"a": 15.914, "b": 4.129, "c": 7.767, "beta": 109.65}, "sites": [["Ba", "4i", 0.1235, 0, 0.5445], ["Ca", "2a", 0, 0, 0], ["Al", "4i", 0.3296, 0, 0.0231], ["As", "4i", 0.2106, 0, 0.181], ["As", "4i", 0.475, 0, 0.2502]], "relaxed_in": "r²SCAN+rVV10", "starting_structure": "a calculated one from the Alexandria database"}, "ground_state": {"method": "r²SCAN+rVV10", "program": "dft", "energy_above_hull_meV_per_atom": 5, "magnetic_order": "none"}, "notes_on_the_results": {"notes": ["The direction of the lowest principal value lies 26° from c.", "The conductivity would be 13% higher without four-phonon scattering, and 2% lower in the relaxation-time approximation.", "Our own correction for the longest sound waves, which phono3py's mesh samples poorly, gives 10% of the conductivity.", "The grains' walls are taken to scatter every phonon. The conductivity in grains includes 0.12 W/(m K) of tunnelling, which was calculated again with the walls' scattering added to the modes' widths. The values by axis within one grain include tunnelling.", "Tunnelling isn't calculated again for the mean values without four-phonon scattering and with one isotope of each element, but is held at 0.12 W/(m K).", "By the fitted force constants, the lowest optical mode at Γ is 56 cm⁻¹, moving the atoms mostly along b, with 98% of its kinetic energy on Ba; and the lowest mode of the waves that double the cell, at q = (0, 0, 1/2), is 36 cm⁻¹, moving the atoms mostly along b, with 46% of its kinetic energy on Ba and 40% on As (23% on As1 and 17% on As2). Under 40 cm⁻¹ the fit can be off by tens of cm⁻¹, and can hide a weak instability. A mode can be low because its atoms are heavy, so these shares needn't show which atom is held most loosely.", "A separate calculation of its harmonic spectrum, by frozen waves, found no imaginary mode at its own wavevectors.", "The remaining notes are on the crystal's structure and ground state.", "At its size, the gap in r²SCAN+rVV10 is typically 20 to 40% too narrow, by our tests, and can be under half the real one."]}, "run_times": {"this_property": ["Drawing of randomly displaced supercells: 1 s on 4 vCPUs (AMD EPYC).", "r²SCAN+rVV10 single point, 126 runs: from 8 s (36 atoms, 2×2×2 k-mesh) to 22 s (45 atoms, 12 k-points) on 16 vCPUs, summing to 25 min.", "r²SCAN+rVV10 single point, 36 runs (27 atoms): from 17 s to 23 s (both of those: 2×2×2 k-mesh) on 4 vCPUs (AMD EPYC), summing to 12 min.", "r²SCAN DFPT permittivity and Born charges with their ground state (9 atoms, 160 k-points, further k-points of its own for the field's response): 68 s on 16 vCPUs (AMD EPYC).", "phono3py and FourPhonon, phonon Boltzmann transport with three-phonon scattering and randomly sampled four-phonon processes, after a fit of force constants to given forces (9 atoms, 1,350 three-phonon q-points): 8.0 min on 16 vCPUs (AMD EPYC).", "Together these used 9.9 vCPU-hours."]}}